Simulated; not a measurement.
{"subject": "Diffusion of N along the coincidence interface of Rh(111) with Al-terminated α-Al2O3(0001)", "series": ["Solutes and the host's own atoms diffusing along the coincidence interface of Rh(111) with Al-terminated α-Al2O3(0001), in which the moving element changes", "Diffusion of N along interfaces of Rh (fcc), in which the liner or cap changes"], "method": "Plane-wave PAW r²SCAN, at a cutoff of 540 eV, with no spin–orbit coupling, zero-point energy, tunnelling or entropy. The periodic cell has 164 sites and one defect, 9.3 Å from its images. Its size is fixed, as are the atoms at its second interface, 15.2 Å away through the Rh and 9.7 Å on the other side. The perfect crystal's cell has 108 sites, and meshes that are about as dense. A learned potential proposed the defect's forms and the hops between them, some of several atoms at once, from 4.5 Å into the Rh, where heights are negative, to 1.0 Å beyond the interface. The guest wasn't tried on the sites of the Al2O3 or inside that, where it may lie lower. An optimiser of ours then relaxed on r²SCAN's forces the forms that might be lowest, and the forms and saddles of the lowest routes, aiming at 0.03 eV/Å, on 6 k-points and with a Gaussian smearing of 0.25 eV. Those runs had no spin. Hops in which atoms pass from site to site in a ring round the cell were left out. Each relaxed hop was traced from end to end, in steps that move no atom by more than about 1 Å, so a short one may have no points but its ends and its top. No frequencies were calculated. Each energy is a single point on 33 k-points, with a search for lower electronic states, extrapolated from a smearing of 0.15 eV. There the program solves a few k-points and interpolates to the rest, and the search's trials take a coarser mesh. The other methods are such single points on r²SCAN's deciding structures, on 33 k-points, scaled to their own volume of Rh: PBEsol (510 eV, lengths × 0.9943) and RPBE (510 eV, lengths × 1.0142). Lengths, charges and moments are r²SCAN's. A route is a chain of hops that carries N on without end, at least partly along the named direction, and its migration barrier is its highest point over that defect's lowest form. Each activation energy counts from the lowest state in its own cell, so where the interface binds the mover it can have a higher one than the crystal and still carry more. An activation energy adds the cost of forming that defect from the lowest state of N in the same cell, with the host's atoms taken from or given to the perfect crystal. N was made to travel only as an interstitial.", "known_errors": "In random cases without a gap, a second search, twice as hard and on another potential, changed the easiest direction's value by 0.03 eV on average (2% of the mean value), and by over 0.1 eV in 4 of 32, and the other direction's by 0.02 eV on average (1% of the mean value), and by over 0.1 eV in 3 of 32. In tests, mostly of metals' grain boundaries, a new search in a cell of about twice the area changed the easiest direction's value by 0.15 eV on average (8% of the mean value), and by over 0.1 eV in 7 of 12, and the other direction's by 0.13 eV on average (6% of the mean value), and by over 0.1 eV in 3 of 11. One ordered boundary or interface at 0 K isn't a real one, which is more disordered and has many routes.", "lab_check": "This sort missed its lab check, of activation energies along wires' interfaces. Differences between liners or caps were off by 0.39 eV, or 128% of their measured size. Real liners and caps are often amorphous, and ours are crystals.", "clean_interface": {"method": "r²SCAN", "surface_cells_of_wire_and_partner": [3, 1], "angle_between_their_shortest_lattice_vectors_deg": 30.0, "wire_strain_percent": 0, "partner_principal_strains_percent": [-2.2, -2.2], "wire_thickness_A": 15.2, "partner_thickness_A": 9.7, "wire_atoms_in_a_full_layer": 12, "wire_atoms_added_at_the_interface": 0, "wires_outer_layers": [{"atoms": 12, "spacing_from_the_partners_first_layer_A": 1.94}], "pairs_across_the_interface": {"Rh-Al": {"shortest_A": 2.54, "within_3.16_A": {"pairs_per_nm2": 16.0, "mean_A": 2.54}}, "Rh-O": {"shortest_A": 2.33, "within_2.5_A": {"pairs_per_nm2": 16.0, "mean_A": 2.33}}}, "work_of_separation_J_m2": 1.43, "work_of_parting_one_layer_within_the_wire_J_m2": 4.7, "found_by": "learned potentials' searches over translations and the number of the wire's atoms, with the lowest forms relaxed in r²SCAN. The orientation and termination were chosen, and the interface was kept sharp.", "works_between_the_materials": "They're of this form in a slab with the oxide's far face bare, since a second interface raises them."}, "in_the_perfect_crystal": [{"defect": "N on a site", "searched": {"PET-MAD": {"starts": 5, "forms": 2}, "r²SCAN": {"forms": 2}}, "forms": [{"form": "A", "N": {"neighbours_A": {"Rh": [1.96, 1.97, 1.97, 1.97, 1.97]}, "next_atom_beyond_those_A": 3.33, "Voronoi_volume_A3": 10.8, "from_the_nearest_Rh_site_A": 1.89, "Bader_charge_e": -0.85}, "over_the_lowest_form_eV": {"r²SCAN": 0.0}}], "lowest_form_over_the_lowest_state_of_N_here_eV": {"r²SCAN": 0.94, "PBEsol": 1.16, "RPBE": 0.86}}, {"defect": "N as an interstitial", "searched": {"PET-MAD": {"starts": 23, "forms": 2, "paths": 8}, "r²SCAN": {"forms": 2, "paths": 1}}, "forms": [{"form": "A", "N": {"neighbours_A": {"Rh": [2.0, 2.0, 2.0, 2.0, 2.0, 2.0]}, "next_atom_beyond_those_A": 3.35, "Voronoi_volume_A3": 8.0, "Bader_charge_e": -0.91}, "over_the_lowest_form_eV": {"r²SCAN": 0.0}}, {"form": "B", "N": {"neighbours_A": {"Rh": [1.86, 1.86, 1.86, 1.86]}, "next_atom_beyond_those_A": 3.18, "Voronoi_volume_A3": 9.7, "Bader_charge_e": -0.8}, "over_the_lowest_form_eV": {"r²SCAN": 0.11}}], "lowest_form_over_the_lowest_state_of_N_here_eV": {"r²SCAN": 0.0, "PBEsol": 0.0, "RPBE": 0.0}, "main_hops": [{"hop": 1, "between_forms": ["A", "B"], "atoms_that_move_A": [["N", 1.64]], "N_at_the_top": {"neighbours_A": {"Rh": [1.82, 1.82, 1.82]}, "next_atom_beyond_those_A": 2.45, "Voronoi_volume_A3": 9.1, "Bader_charge_e": -0.81}, "top_over_its_two_ends_eV": {"r²SCAN": [1.24, 1.13]}, "top_over_the_lowest_form_eV": {"r²SCAN": 1.24}}], "lowest_route_in_any_direction": {"hops_in_a_repeat": 2, "repeat_A": 2.69, "highest_hop": 1, "migration_barrier_eV": {"r²SCAN": 1.24, "PBEsol": 1.4, "RPBE": 1.13}}}], "at_the_interface": [{"defect": "N on a site", "searched": {"PET-MAD": {"starts": 20, "forms": 7}, "r²SCAN": {"forms": 2}}, "forms": [{"form": "A", "N": {"height_A": -1.25, "neighbours_A": {"Rh": [1.9, 1.93, 1.94]}, "next_atom_beyond_those_A": 2.73, "Voronoi_volume_A3": 12.3, "from_the_nearest_Rh_site_A": 0.92, "Bader_charge_e": -0.72, "moment_muB": -0.0}, "over_the_lowest_form_eV": {"r²SCAN": 0.0}}, {"form": "B", "N": {"height_A": -1.04, "neighbours_A": {"Al": [1.93], "Rh": [1.95, 1.96, 1.97]}, "next_atom_beyond_those_A": 2.86, "Voronoi_volume_A3": 11.6, "from_the_nearest_Rh_site_A": 1.36, "Bader_charge_e": -1.12, "moment_muB": 0.0}, "over_the_lowest_form_eV": {"r²SCAN": 0.07}}]}, {"defect": "N as an interstitial", "searched": {"PET-MAD": {"starts": 67, "forms": 29, "paths": 1110}, "r²SCAN": {"forms": 18, "paths": 6, "further_tops_looked_at": 26}}, "forms": [{"form": "A", "N": {"height_A": -2.41, "neighbours_A": {"Rh": [1.82, 1.88, 1.88, 1.89]}, "next_atom_beyond_those_A": 2.97, "Voronoi_volume_A3": 9.6, "Bader_charge_e": -0.78, "moment_muB": -0.0}, "atoms_between_sites": ["Al", "N"], "host_atoms_well_off_their_sites": 1, "over_the_lowest_form_eV": {"r²SCAN": 0.0}}, {"form": "B", "N": {"height_A": -2.04, "neighbours_A": {"Rh": [1.98, 1.99, 1.99, 2.0, 2.01, 2.05]}, "next_atom_beyond_those_A": 3.22, "Voronoi_volume_A3": 8.1, "Bader_charge_e": -0.88, "moment_muB": -0.0}, "atoms_between_sites": ["Al", "N"], "host_atoms_well_off_their_sites": 1, "over_the_lowest_form_eV": {"r²SCAN": 0.68}}, {"form": "C", "N": {"height_A": -1.98, "neighbours_A": {"Rh": [1.95, 1.95, 1.96, 2.02, 2.08, 2.1]}, "next_atom_beyond_those_A": 3.24, "Voronoi_volume_A3": 8.1, "moment_muB": 0.0}, "atoms_between_sites": ["Al", "N"], "host_atoms_well_off_their_sites": 1, "over_the_lowest_form_eV": {"r²SCAN": 0.76}}, {"form": "D", "N": {"height_A": -1.98, "neighbours_A": {"Rh": [1.98, 1.99, 2.0, 2.02, 2.02, 2.04]}, "next_atom_beyond_those_A": 3.23, "Voronoi_volume_A3": 8.1, "Bader_charge_e": -0.88, "moment_muB": 0.0}, "atoms_between_sites": ["Al", "Al", "N"], "host_atoms_well_off_their_sites": 2, "over_the_lowest_form_eV": {"r²SCAN": 0.77}}], "main_hops": [{"hop": 1, "between_forms": ["A", "C"], "atoms_that_move_A": [["N", 1.54]], "N_at_the_top": {"height_A": -2.1, "neighbours_A": {"Rh": [1.78, 1.86, 1.87]}, "next_atom_beyond_those_A": 2.22, "Voronoi_volume_A3": 9.1, "moment_muB": -0.0}, "top_over_its_two_ends_eV": {"r²SCAN": [1.13, 0.37]}, "top_over_the_lowest_form_eV": {"r²SCAN": 1.13}}, {"hop": 2, "between_forms": ["C", "D"], "atoms_that_move_A": [["Al", 1.07]], "Al_at_the_top": {"height_A": 1.5, "neighbours_A": {"O": [1.7, 1.7, 1.7]}, "next_atom_beyond_those_A": 2.45, "Voronoi_volume_A3": 8.6, "Bader_charge_e": 2.55, "moment_muB": -0.0}, "top_over_its_two_ends_eV": {"r²SCAN": [0.39, 0.39]}, "top_over_the_lowest_form_eV": {"r²SCAN": 1.16}}, {"hop": 3, "between_forms": ["C", "A"], "atoms_that_move_A": [["N", 1.57]], "N_at_the_top": {"height_A": -2.1, "neighbours_A": {"Rh": [1.78, 1.86, 1.87]}, "next_atom_beyond_those_A": 2.22, "Voronoi_volume_A3": 9.1, "moment_muB": -0.0}, "top_over_its_two_ends_eV": {"r²SCAN": [0.44, 1.2]}, "top_over_the_lowest_form_eV": {"r²SCAN": 1.2}}, {"hop": 4, "between_forms": ["B", "A"], "atoms_that_move_A": [["N", 1.51]], "N_at_the_top": {"height_A": -2.13, "neighbours_A": {"Rh": [1.78, 1.86, 1.87]}, "next_atom_beyond_those_A": 2.32, "Voronoi_volume_A3": 8.9, "Bader_charge_e": -0.8, "moment_muB": -0.0}, "top_over_its_two_ends_eV": {"r²SCAN": [0.52, 1.2]}, "top_over_the_lowest_form_eV": {"r²SCAN": 1.2}}], "lowest_route_along_[-101]": {"hops_in_a_repeat": 6, "repeat_A": {"[-101]": 4.03, "[1-21]": 2.33}, "highest_hop": 4, "migration_barrier_eV": {"r²SCAN": 1.2, "PBEsol": 1.11, "RPBE": 1.05}}, "lowest_route_along_[1-21]": {"hops_in_a_repeat": 6, "repeat_A": {"[-101]": 4.03, "[1-21]": 2.33}, "highest_hop": 4, "migration_barrier_eV": {"r²SCAN": 1.2, "PBEsol": 1.11, "RPBE": 1.05}}}], "no_result": "These searches give no activation energy along the interface, since its energies there include the clean cell's own gain.", "notes_on_the_results": {"doubts": ["For N as an interstitial, at the interface: its lowest form also has Al of the clean cell over 0.7 Å from any site, as when the guest pushes an atom aside or takes its place, or the other material flexes."]}, "run_times": ["search for forms and paths on the learned potential PET-MAD, 21 runs (108 to 165 atoms): 1 to 4,058 s each on 8 vCPUs (AMD EPYC, AMD EPYC 9755, Intel Xeon).", "search for forms and paths on the learned potential PET-MAD, 2 runs (108 to 165 atoms): 30 to 5,716 s each on 16 vCPUs (AMD EPYC 9755, Intel Xeon).", "r²SCAN relaxations of forms, paths and saddles in the DFT code, 39 runs (164 to 165 atoms): 216 to 1,641 s each on 16 vCPUs (AMD EPYC, Intel Xeon).", "r²SCAN single point, with a search for lower electronic states, in the DFT code, in which at least one calculation stopped for want of memory, 2 runs (164 atoms): 1,950 to 2,560 s each on 16 vCPUs (AMD EPYC, Intel Xeon).", "r²SCAN single point, with a search for lower electronic states, in the DFT code, 14 runs (108 to 165 atoms): 40 to 125 s each on one H100.", "PBEsol stresses of the perfect crystal, for its lattice, in the DFT code (1 atoms): 6 s on 16 vCPUs (AMD EPYC).", "PBEsol single point, with a search for lower electronic states, in the DFT code, 8 runs (108 to 165 atoms): 22 to 41 s each on one H100.", "RPBE stresses of the perfect crystal, for its lattice, in the DFT code (1 atoms): 5 s on 16 vCPUs (AMD EPYC).", "RPBE single point, with a search for lower electronic states, in the DFT code, 8 runs (108 to 165 atoms): 24 to 52 s each on one H100.", "r²SCAN single point, with a search for lower electronic states, in the DFT code, 2 runs (108 to 164 atoms): 37 to 96 s each on one H200.", "PBEsol single point, with a search for lower electronic states, in the DFT code (164 atoms): 34 s on one H200.", "RPBE single point, with a search for lower electronic states, in the DFT code (164 atoms): 40 s on one H200.", "r²SCAN relaxations of forms, paths and saddles in the DFT code, 4 runs (108 to 109 atoms): 234 to 1,266 s each on 8 vCPUs (AMD EPYC, Intel Xeon).", "force constants on the learned potential PET-MAD, from which DFT's optimiser starts (108 atoms): 39 s on 8 vCPUs (AMD EPYC 9755).", "r²SCAN relaxations of forms, paths and saddles in the DFT code (108 atoms): 11 s on one H100."]}